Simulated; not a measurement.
{"formula": "Pt3Bi2Se2", "space_group": "I2_13", "property": "relaxed structure and formation energy", "method": {"name": "r²SCAN", "program": "dft", "known_error": "On compounds other than oxides and halides in our tests, it missed measured formation enthalpies by 0.06 eV per atom and volumes by 1.6% on average. Its competing phases and elements may have used one too. Put on one zero, their energies agreed within 0.13 meV per atom in nine of ten, but about one magnetic run in fifty ended in another state."}, "notes": ["A learned potential took the relaxation's first steps, and DFT finished it. No distortion of lower symmetry was looked for, except any that an order of spins or orbitals brings, so the crystal may be unstable against one.", "The values with spin–orbit coupling rest on a further run, with no atom moved. All the others leave it out. In our tests on four compounds of Pb, formation energies lay 0.12 eV per atom below measured enthalpies on average without the coupling, and 0.03 below with it.", "The hull is built from a list of measured and predicted phases of these elements, in the same method. Most of those were relaxed by a learned potential and then loosely by DFT, which in a few left the potential's cell as it was.", "In our tests the cohesive energies of 22 transition metals missed by 0.4 eV per atom on average, and a compound carries its elements' errors in proportion.", "Without spin–orbit coupling, which lowers free atoms of Tl, Pb, Bi and Po, the cohesive energy is too high.", "The states at the Fermi level are averaged over about 0.1 eV.", "The formation energy is relative to fcc Pt, rhombohedral Bi and trigonal Se."], "values": {"formation_energy_eV_per_atom": -0.337, "energy_above_hull_meV_per_atom": 22, "cohesive_energy_eV_per_atom": 4.15, "band_gap_eV": 0.0, "states_at_fermi_level_per_eV_per_atom": 0.22, "unenhanced_sommerfeld_coefficient_mJ_per_K2_per_mol_of_atoms": 0.52, "density_g_per_cm3": 12.09, "volume_Å3_per_atom": 22.78, "magnetic_order": "none", "formation_energy_with_spin_orbit_eV_per_atom": -0.258, "band_gap_with_spin_orbit_eV": 0.0, "states_at_fermi_level_with_spin_orbit_per_eV_per_atom": 0.24, "dimensions_of_bonding": 3, "is_polar": false, "nearest_neighbours_Å": {"Pt–Se": 2.45, "Pt–Bi": 2.81}, "neighbours": {"Pt": "2 Se at 2.45 Å (174° apart) and 4 Bi (2 at 2.81 and 2 at 3.13 Å)", "Bi": "6 Pt (3 at 2.81 and 3 at 3.13 Å) and 1 Se at 3.51 Å [3 more Se at 3.70 Å]", "Se": "3 Pt at 2.45 Å and 1 Bi at 3.51 Å [SePt₃ trigonal pyramid]"}, "shortest_distances_of_other_pairs_Å": {"Pt–Pt": 3.37}, "lowest_mixture_of_other_formulas": [{"formula": "BiPtSe", "space_group": "P2_13", "share_of_atoms": 0.514, "formation_energy_eV_per_atom": -0.389, "structure_is_from": "the Materials Project"}, {"formula": "Pt5Se4", "space_group": "P2_1/c", "share_of_atoms": 0.257, "formation_energy_eV_per_atom": -0.375, "structure_is_from": "the Materials Project"}, {"formula": "PtBi", "space_group": "P6_3/mmc", "share_of_atoms": 0.229, "formation_energy_eV_per_atom": -0.277, "structure_is_from": "the Materials Project"}], "energy_above_that_mixture_meV_per_atom": 22}, "structure": {"cell": {"a": 8.608}, "sites": [["Pt", "12b", 0.2969, 0, 0.25], ["Bi", "8a", 0.0173, 0.0173, 0.0173], ["Se", "8a", 0.2821, 0.2821, 0.2821]], "relaxed_in": "r²SCAN", "before_relaxation": {"source": "a calculated one from the Materials Project", "space_group": "I2_13", "cell": {"a": 8.672}, "sites": [["Pt", "12b", 0.2937, 0, 0.25], ["Bi", "8a", 0.0164, 0.0164, 0.0164], ["Se", "8a", 0.2825, 0.2825, 0.2825]]}}, "notes_on_the_results": {"notes": ["Another structure of this formula, one built by analogy with a form of Pd₃Bi₂Se₂, in space group C2/m, lies 4 meV per atom above the crystal, which counts as a tie, and its volume is about 2% larger.", "The relaxed crystal is itself among the listed phases, one from the Materials Project, and the Materials Project or the COD lists a sample in its space group.", "No lower state came from starting with parallel spins.", "Its electrons could fill whole bands, but these overlap the next by at least 1.71 eV."]}, "run_times": {"relaxation_and_ground_state": ["r²SCAN single point, 5 runs (14 atoms): from 8 s (5×5×5 k-mesh, light settings) to 29 s (256 k-points) on 4 vCPUs (AMD EPYC), summing to 1.7 min.", "r²SCAN relaxation (14 atoms, 5×5×5 k-mesh, 6 steps): 12 s on 16 vCPUs (AMD EPYC).", "r²SCAN single point with band energies (14 atoms, 6×6×6 k-mesh, bands at 59 k-points): 20 s on 16 vCPUs (AMD EPYC).", "r²SCAN single point with density of states (14 atoms, 4×4×4 k-mesh, 8×8×8 k-mesh for the density of states): 30 s on 4 vCPUs (AMD EPYC).", "r²SCAN+SOC single point with density of states (14 atoms, 4×4×4 k-mesh, 8×8×8 k-mesh for the density of states): 37 s on 16 vCPUs (AMD EPYC).", "Together these used 27 vCPU-minutes."]}}